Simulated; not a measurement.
{"formula": "ZrNbCo2", "space_group": "P2_1/m", "property": "orbital make-up of the electronic states", "method": {"name": "r²SCAN, with Löwdin's projections of the states", "program": "our DFT code", "known_error": "In our tests on 61 crystals, our DFT code and VASP agreed within 0.05 eV on a centre and 1 point on a share nine times in ten, but another choice of orbitals often changes a share by 10 to 60% of itself, and typically moves a centre by 0.1 eV, or by 0.3 for an early metal's d and 0.7 for a metal's p."}, "notes": ["Our DFT code projects the states on free atoms' orbitals, made orthogonal by Löwdin's method, and our own script averages over energy, so counts and shares are approximate.", "A shell's centre is the mean energy of the middle 80% of its filled states, over all its element's atoms, and its marks are the means around their 10% and 90% points. Its count includes its share of the bonds, so a formally empty shell has one too.", "Energies are from the Fermi level, and states are counted down to −12 eV, or −17 for Zr 4d and Nb 4d. A shell may have gaps between its marks, so its centre is a mean and needn't be a level. Weight in a distant band can pull a mark far out, and the centre too.", "Densities of states are of both spins, and are converged to about 5%, except beside narrow peaks and in dips. Those at the Fermi level are averaged over about 0.1 eV, so beside a steep edge they take in its tail.", "The rest of the states lies in shells that aren't named, such as most elements' outer s, or in no orbital, as between the atoms. Most metals' empty p shells aren't projected on, so their neighbours' counts and shares take in part of that weight.", "The remaining notes are on the crystal's structure and ground state.", "r²SCAN puts the magnetic metals Cr, Fe and Co too low in energy beside many of their compounds, so one that has been made can seem unstable, most of all where that element is among its competing phases.", "r²SCAN can give a metal moments that are too large, or that the real one lacks, and can choose the wrong order."], "values": {"filled_shells": {"Zr 4d": {"electrons_per_atom": 3.1, "centre_eV": -2.14, "lower_mark_eV": -4.0, "upper_mark_eV": -0.4}, "Nb 4d": {"electrons_per_atom": 4.4, "centre_eV": -2.49, "lower_mark_eV": -4.2, "upper_mark_eV": -0.5}, "Co 3d": {"electrons_per_atom": 7.8, "centre_eV": -2.08, "lower_mark_eV": -3.5, "upper_mark_eV": -0.8}}, "states_at_the_fermi_level_per_eV_per_atom": 0.69, "mean_states_per_eV_per_atom_in_ranges_from_the_fermi_level": {"−1.5 to 0 eV": 1.33, "−0.3 to 0 eV": 0.78, "0 to 0.3 eV": 0.5, "0 to 1.5 eV": 0.87}, "shares_at_the_fermi_level_percent": {"Co 3d": 32, "Zr 4d": 25, "Nb 4d": 24, "the rest": 19}, "states_at_the_fermi_level_per_eV_per_atom_of_its_element": {"Zr 4d": 0.68, "Nb 4d": 0.65, "Co 3d": 0.44}}, "structure": {"cell": {"a": 5.132, "b": 4.045, "c": 6.229, "beta": 108.56}, "sites": [["Zr", "2e", 0.2181, 0.25, 0.4246], ["Nb", "2e", 0.2244, 0.25, 0.9289], ["Co", "2e", 0.6681, 0.25, 0.2746], ["Co", "2e", 0.6836, 0.25, 0.8176]], "relaxed_in": "r²SCAN", "starting_structure": "a calculated one from the Alexandria database"}, "ground_state": {"method": "r²SCAN", "program": "our DFT code", "energy_above_hull_meV_per_atom": 77, "magnetic_order": "antiferromagnetic"}, "notes_on_the_results": {"notes": ["Within 1.5 eV of the Fermi level the density of states, per eV and atom and averaged over about 0.1 eV, is highest (2.18) at −1.05 eV. Within 1.5 eV of the Fermi level it is lowest (0.31) at +0.35 eV."]}, "run_times": {"this_property": ["Our DFT code, r²SCAN single point with density of states (8 atoms, 378 k-points, 2,464-point k-mesh for the density of states, spin-polarised): 3.0 min on 16 vCPUs (AMD EPYC)."]}}